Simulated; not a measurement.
{"formula": "Co3ZnC", "space_group": "Pm-3m", "property": "vacancy", "of": {"defect": "Zn vacancy", "charge": 0}, "method": {"name": "r²SCAN supercell, relaxed in a fixed cell", "program": "dft", "known_error": "In 25 pure metals the vacancy's energy was 0.3 eV from the measured one on average and up to 1.1 eV off; no alloy or metallic compound was checked, and of magnetic compounds only two oxides, whose O vacancies were 0.3 and 0.9 eV too high."}, "notes": ["It is in an antiferromagnetic supercell of 80 atoms that repeats every 10.5 Å.", "In the compound the chemical potential of Zn is at most its element's, and wherever it is lower, the vacancy costs less by as much.", "The remaining notes are on the crystal's structure and ground state.", "r²SCAN puts the magnetic metals Cr, Fe and Co too low in energy beside many of their compounds, so one that has been made can seem unstable, most of all where that element is among its competing phases.", "r²SCAN can give a metal moments that are too large, or that the real one lacks, and can choose the wrong order."], "caution": "The crystal's structure or ground state is in some doubt; see the notes after the results.", "structure": {"cell": {"a": 3.722}, "sites": [["Co", "3c", 0, 0.5, 0.5], ["Zn", "1a", 0, 0, 0], ["C", "1b", 0.5, 0.5, 0.5]], "relaxed_in": "r²SCAN", "starting_structure": "a calculated one from the Materials Project"}, "values": {"formation_energy_with_its_atom_put_in_its_element_eV": 2.21, "the_same_with_no_atom_moved_eV": 2.27, "element_as": "hcp Zn (space group P6_3/mmc)", "change_of_net_moment_muB": 0.5}, "ground_state": {"method": "r²SCAN", "program": "dft", "energy_above_hull_meV_per_atom": 131, "magnetic_order": "antiferromagnetic", "kind_of_order_is_decided_in_this_method": false}, "notes_on_the_results": {"notes": ["Relaxing moves the nearest atoms: 12 Co by 0.04 Å outwards.", "A learned potential (PET-OMat) gave DFT its first guess, and found no other low minimum by pushing the atoms around this vacancy.", "The remaining notes are on the crystal's structure and ground state.", "Another structure of this formula, one from the Materials Project in space group Pm-3m, which starts out like the crystal and relaxes to a lower minimum, lies 9 meV per atom below the crystal.", "In its magnetic order, a distortion strains the crystal by up to 0.5%, which is averaged out in the structure that is given."]}, "run_times": {"this_property": ["The learned potential PET-OMat, relaxations of a supercell with a vacancy (79 atoms, 1 defect position): 68 s on 16 vCPUs (Intel Xeon).", "r²SCAN relaxation in a fixed cell, 2 runs (3×3×3 k-mesh, spin-polarised): 86 s (80 atoms, 4 steps) and 2.2 min (79 atoms, 6 steps) on 16 vCPUs (AMD EPYC).", "r²SCAN single point, 3 runs (spin-polarised): from 18 s (20 atoms, 864 k-points) to 7.2 min (79 atoms, 6×6×6 k-mesh) on 16 vCPUs, summing to 10 min.", "r²SCAN single point (20 atoms, 108 k-points, spin-polarised): 11 s on 4 vCPUs (AMD EPYC).", "Together these used 4.0 vCPU-hours.", "Its runs, timed or not, include those on the perfect crystal, but not any shared ones behind its element's energy."]}}